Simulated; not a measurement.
{"formula": "CeIn2GaI6", "space_group": "R3", "property": "electric field gradients and quadrupole couplings", "method": {"name": "r²SCAN+U (U = 1 eV on Ce)", "program": "dft", "known_error": "In our tests on 74 crystals, none a known magnet or with a U, 83 quadrupole couplings lay typically 10% from the measured ones, but small ones can be far off, and in four salts with nearly degenerate d orbitals Fe's Mössbauer splittings were mostly 1.6 to 3 times too large."}, "notes": ["The gradients are for atoms at rest. Vzz is the tensor's principal value of largest size. A coupling is the size of eQVzz/h, for the isotope's tabulated quadrupole moment Q (Stone, IAEA, INDC(NDS)-0833, 2021). A site's number counts its element's sites in the structure's order.", "Spin–orbit coupling is left out, which can move the gradients at and beside Ce, In and I. In our tests it moved some heavy elements' by next to nothing, and Bi's in Bi₂Se₃ by over half.", "The gradients are those of the magnetic state, whose order, uneven filling of the orbitals or slight distortion can give a site a gradient or an asymmetry that the structure's symmetry forbids. Where it makes a site's atoms differ, the largest is given. An NQR line leaves out the hyperfine field of that order, which would split it.", "The remaining notes are on the crystal's structure and ground state.", "In our tests on UO₂, CeO₂ and CeF₃, the gap in r²SCAN+U was about 1 to 3 eV too narrow (against the measured gaps in Chen and Kaltsoyannis, J. Phys. Chem. C 126, 11426, 2022; Lukens et al., Chemical Science, 2023; and Itoh et al., Journal of Luminescence, 2009).", "r²SCAN+U can choose the wrong magnetic order, or give one to a crystal that really has none."], "caution": "Some of these results are doubtful; see the notes after them.", "values": {"sites": {"Ce": {"Vzz_1e21_V_per_m2": null}, "In1": {"Vzz_1e21_V_per_m2": -0.22, "asymmetry": 0.0, "isotope": "115In", "quadrupole_coupling_size_MHz": 4.13, "highest_NQR_line_MHz": 0.689}, "In2": {"Vzz_1e21_V_per_m2": 0.195, "asymmetry": 0.0, "isotope": "115In", "quadrupole_coupling_size_MHz": 3.64, "highest_NQR_line_MHz": 0.607}, "Ga": {"Vzz_1e21_V_per_m2": 0.41, "asymmetry": 0.0, "isotope": "69Ga", "quadrupole_coupling_size_MHz": 1.7, "highest_NQR_line_MHz": 0.85}, "I1": {"Vzz_1e21_V_per_m2": -10.9, "asymmetry": 0.88, "Vzz_axis": "at 84° to its shortest bond (to Ce)", "isotope": "127I", "quadrupole_coupling_size_MHz": 182, "highest_NQR_line_MHz": 49.1}, "I2": {"Vzz_1e21_V_per_m2": -11.6, "asymmetry": 0.73, "Vzz_axis": "at 70° to its shortest bond (to Ce)", "isotope": "127I", "quadrupole_coupling_size_MHz": 193, "highest_NQR_line_MHz": 53.4}}}, "structure": {"cell": {"a": 8.554, "c": 21.732}, "sites": [["Ce", "3a", 0, 0, 0], ["In", "3a", 0, 0, 0.2016], ["In", "3a", 0, 0, 0.6943], ["Ga", "3a", 0, 0, 0.4949], ["I", "9b", 0.0036, 0.3945, 0.2564], ["I", "9b", 0.0272, 0.6336, 0.7571]], "relaxed_in": "r²SCAN+U (U = 1 eV on Ce)", "starting_structure": "a calculated one from the Alexandria database"}, "ground_state": {"method": "r²SCAN+U", "program": "dft", "energy_above_hull_meV_per_atom": 64, "magnetic_order": "ferromagnetic", "kind_of_order_is_decided_in_this_method": false}, "notes_on_the_results": {"notes": ["In 10²¹ V/m², Vzz comes out as +0.26 (asymmetry 0.00) at Ce. That isn't given as a value, since the f shell may be partly filled, and this calculation can't be relied on for which of its orbitals are filled.", "By Löwdin's projections, I1's p orbital along the axis of Vzz holds 1.83 electrons, and the two across it 1.72 each on average; I2's p orbital along the axis of Vzz holds 1.83 electrons, and the two across it 1.72 each on average. These counts move charge from anions to cations, so they compare only between sites with like neighbours, and to about 0.03 electron. In our tests an imbalance of under 0.2 electron followed the gradient poorly.", "Where the asymmetry is near 1, Vzz's sign and axis say little.", "The remaining notes are on the crystal's structure and ground state.", "The magnetic order is undecided, since the lowest states are too close to rank with confidence. The spins lie 8.6 Å or more apart and hardly couple, so they would be paramagnetic at all but the lowest temperatures.", "The electrons with a U may settle in several states, and this is the lowest that a search found in this cell."]}, "run_times": {"this_property": ["r²SCAN+U single point with electric field gradients (10 atoms, 128 k-points, spin-polarised): 88 s on 16 vCPUs (Intel Xeon).", "r²SCAN+U single point (10 atoms, 128 k-points, spin-polarised): 1.7 min on 16 vCPUs (Intel Xeon).", "Together these used 50 vCPU-minutes."]}}